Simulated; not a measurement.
{"formula": "YMg3Rh4", "space_group": "P4/mmm", "property": "Bader charges", "method": {"name": "r²SCAN, with Bader's analysis of the density", "program": "our DFT code", "known_error": "In our tests on over 100 crystals, our DFT code's and VASP's mean charges of an element differed by 0.01 e in the median, and by about 0.3 e at most, in perchlorates, where our DFT code's match a calculation with all the electrons."}, "notes": ["A Bader charge is not an oxidation state: in a salt it's usually smaller, and in an alloy it also counts how the atoms share the space.", "Our own script averages the atoms' charges, and gives any maximum of the density on a bond between two like atoms of a non-metal or metalloid to those atoms.", "Electrons between the atoms, as in an electride, count as an atom's unless the density has a maximum there."], "structure": {"cell": {"a": 4.49, "c": 6.367}, "sites": [["Y", "1a", 0, 0, 0], ["Mg", "1b", 0, 0, 0.5], ["Mg", "1c", 0.5, 0.5, 0], ["Mg", "1d", 0.5, 0.5, 0.5], ["Rh", "4i", 0, 0.5, 0.2631]], "relaxed_in": "r²SCAN", "starting_structure": "a calculated one from the Alexandria database"}, "values": {"mean_charges_e": {"Y": 1.56, "Mg": 1.58, "Rh": -1.57}, "mean_basin_volumes_Å3": {"Y": 13.3, "Mg": 5.4, "Rh": 24.7}}, "ground_state": {"method": "r²SCAN", "program": "our DFT code", "energy_above_hull_meV_per_atom": 6, "magnetic_order": "none"}, "run_times": {"this_property": ["Our DFT code, r²SCAN single point with Bader charges (8 atoms, 720 k-points): 20 s on 4 vCPUs (AMD EPYC)."]}}